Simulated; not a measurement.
{"conductor": "CoSi2 (fluorite)", "boundary": "Σ9 (221)[1-10] symmetric tilt boundary", "disorientation_deg": 38.9, "guest": "Cl in place of Si", "series": ["The resistance that guests add to the Σ9 (221)[1-10] symmetric tilt boundary of CoSi2 (fluorite)", "The resistance that Cl adds to conductors' grain boundaries"], "method": "Landauer transmission at zero bias between two semi-infinite perfect crystals, from plane-wave PAW DFT in our DFT code, in r²SCAN, PBEsol and LAK (the meta-GGA of Lebeda, Aschebrock and Kümmel), all on one structure. The junction's potential comes from a slab of 166 atoms, with about 15 Å or more of each crystal, k-points that span 38 Å or more, a Gaussian smearing of 0.1 eV and no search for lower electronic states. Each crystal's potential comes from a bulk run of its own. The plane waves fade out smoothly around 510 eV in r²SCAN, 390 eV in PBEsol and 570 eV in LAK. The conductance per area, G, is averaged over the electrons' energies at 300 K, with the atoms at rest, and is summed over 436 inequivalent k-points in r²SCAN, which the program refined. With G₁ and G₂ the perfect crystals' ballistic conductances, the specific resistance is 1/G − (1/G₁ + 1/G₂)/2, a formula that takes the arriving electrons' directions to be randomised. 1 fΩ m² is 10⁻¹⁵ Ω m². Those sizes and methods are of the cell with 2.36 guests per nm². The clean boundary has the same cutoffs, in its own repeat.", "structure_found_by": "The clean boundary is flat, ordered and at 0 K. 718 trials on interatomic potentials, ranked by the learned potential PET-MAD, proposed its forms, at the crystal's own composition. r²SCAN relaxed the best in a periodic bicrystal, whose boundaries are about 12 Å apart, and this is the lowest that ended soundly, or the simplest that ties with it. It was then set between two perfect crystals at r²SCAN's lattice, which were held at the offset of that bicrystal's grains, and r²SCAN relaxed the 19 Å between them again, in a slab with about 7 Å or more of each. At 0.79 guests per nm², a learned potential proposed the guest's sites, r²SCAN relaxed 6 of them, and the lowest sound one was taken. Each denser cell starts from that site in a smaller repeat, with no new search, so it needn't be the lowest form at its coverage, and whether it would form wasn't calculated. Every cell was relaxed as a bicrystal with guests at one of its two boundaries, whose grains could part and slide, and then between perfect crystals as the clean one was. The guests are an ordered array, and not a random one. The dilute guest had no moment over 0.1 μB, so no cell has spin.", "tests": "On 15 ordered grain boundaries in 11 conductors, 25 Å of each crystal in the slab changed the resistance by at most 0.5%. Relaxing a region about 10 Å thicker around each of those boundaries changed its resistance by at most 2%. As a second code, SIESTA with TBtrans repeated 200 of our smaller ordered boundaries in PBEsol, on the same structures and by the same formula. Of those, 95 had a guest, and 183 were drawn at random. It gave no result on 2 more. Our DFT code's whole resistance differed from SIESTA's by a median 1.3%, and by at most 20%. In seven null tests, in which the guest was the host's own atom in a shaken supercell, the resistance came within 1.5% of the clean boundary's, and our margin for a real change is twice that. Without the refined run, what the guests add in the main method moved by a median 0.2% of the clean boundary's resistance, and by at most 3%, in 51 cells of 19 cases. A null test at copper's coherent twin was then 3.6% off, so without that run the margin is 7% at a boundary that reflects under a tenth.", "lab_check": "We found no usable measurement of what a known amount of an impurity adds to a boundary's resistance. On elemental metals' clean boundaries this method missed its lab check, as in earlier studies, since real polycrystals resisted up to several times as much.", "the_dilute_site": {"about": "In r²SCAN, PBEsol and RPBE, on r²SCAN's structures, scaled to each method's lattice, at a fixed length and at 0 K. A negative energy favours the boundary over the guest's lowest such site in the bulk. That form was also relaxed in a larger cell, of 324 sites, and these energies count from there. In 20 tests, twice the area moved such an energy by about 0.04 eV on average (3 to 6% of the mean size), and by 0.2 eV at most. The lab check above isn't of these energies.", "sort": "in place of Si", "distance_from_the_boundary's_plane_A": 0.13}, "by_coverage": [{"guests_per_nm2": 0.79, "guests'_spacing_along_their_rows_and_between_those_A": [11.3, 11.2], "doubts": ["Some of these results are doubtful; see the notes after them."], "results": {"r²SCAN": {"specific_resistance_fOhm_m2": 1.95, "conductance_per_fOhm_m2": 0.3141, "perfect_crystal's_ballistic_conductance_per_fOhm_m2": 0.812, "percent_of_channels_reflected": 61.3, "program's_estimate_of_the_k_sum's_error_in_the_conductance_percent": 0.8}, "PBEsol": {"specific_resistance_fOhm_m2": 1.86, "conductance_per_fOhm_m2": 0.3247, "perfect_crystal's_ballistic_conductance_per_fOhm_m2": 0.82, "percent_of_channels_reflected": 60.4, "program's_estimate_of_the_k_sum's_error_in_the_conductance_percent": 0.7}, "LAK": {"specific_resistance_fOhm_m2": 2.02, "conductance_per_fOhm_m2": 0.3068, "perfect_crystal's_ballistic_conductance_per_fOhm_m2": 0.806, "percent_of_channels_reflected": 61.9, "program's_estimate_of_the_k_sum's_error_in_the_conductance_percent": 0.8}}, "clean_boundary's_specific_resistance_fOhm_m2": {"r²SCAN": 1.98, "PBEsol": 1.9, "LAK": 2.05}, "added_resistance_fOhm_m2": {"r²SCAN": -0.03, "PBEsol": -0.03, "LAK": -0.04}, "added_as_percent_of_the_clean": {"r²SCAN": -1, "PBEsol": -2, "LAK": -2}, "agreement": "The change is within our margin of 3% in every method.", "in_r²SCAN": {"guest's_neighbours_within_1.25_times_its_shortest_bonds_A": {"Co": [2.16, 2.24, 2.24], "Si": [2.32]}, "widening_over_the_clean_boundary_A": 0.03, "grains'_slide_from_the_start_A": 0.04, "largest_change_in_a_distance_under_3.5_A_from_the_start_A": 0.02, "guest's_Bader_charge_e": -0.68}, "notes_on_the_results": {"doubts": ["In r²SCAN and PBEsol and LAK this cell or the clean one lacks the second, refined self-consistent run, so their difference is less sure."]}}, {"guests_per_nm2": 2.36, "guests'_spacing_along_their_rows_and_between_those_A": [3.8, 11.3], "doubts": ["Some of these results are doubtful; see the notes after them."], "results": {"r²SCAN": {"specific_resistance_fOhm_m2": 1.86, "conductance_per_fOhm_m2": 0.3239, "perfect_crystal's_ballistic_conductance_per_fOhm_m2": 0.812, "percent_of_channels_reflected": 60.1, "program's_estimate_of_the_k_sum's_error_in_the_conductance_percent": 0.7}, "PBEsol": {"specific_resistance_fOhm_m2": 1.71, "conductance_per_fOhm_m2": 0.3409, "perfect_crystal's_ballistic_conductance_per_fOhm_m2": 0.82, "percent_of_channels_reflected": 58.4, "program's_estimate_of_the_k_sum's_error_in_the_conductance_percent": 0.6}, "LAK": {"specific_resistance_fOhm_m2": 1.98, "conductance_per_fOhm_m2": 0.311, "perfect_crystal's_ballistic_conductance_per_fOhm_m2": 0.806, "percent_of_channels_reflected": 61.4, "program's_estimate_of_the_k_sum's_error_in_the_conductance_percent": 0.7}}, "clean_boundary's_specific_resistance_fOhm_m2": {"r²SCAN": 1.98, "PBEsol": 1.9, "LAK": 2.05}, "added_resistance_fOhm_m2": {"r²SCAN": -0.13, "PBEsol": -0.18, "LAK": -0.08}, "added_as_percent_of_the_clean": {"r²SCAN": -6, "PBEsol": -10, "LAK": -4}, "agreement": "All 3 methods with a value have it lower the resistance, by 4% to 10%.", "in_r²SCAN": {"guest's_neighbours_within_1.25_times_its_shortest_bonds_A": {"Co": [2.21, 2.37, 2.37], "Si": [2.28]}, "widening_over_the_clean_boundary_A": 0.15, "grains'_slide_from_the_start_A": 0.0, "largest_change_in_a_distance_under_3.5_A_from_the_start_A": 0.24, "guest's_Bader_charge_e": -0.69}, "notes_on_the_results": {"doubts": ["In r²SCAN and PBEsol and LAK this cell or the clean one lacks the second, refined self-consistent run, so their difference is less sure."]}}], "the_boundary": {"about": "In r²SCAN, for the clean boundary in the periodic bicrystal. A bond joins unlike atoms within 2.88 Å. An atom is disturbed if its neighbours lie, as a root mean square, over a tenth of the shortest bond from their places in either grain.", "lattice_constants_A": [5.316, 5.316, 5.316], "energy_J_m2": 0.974, "excess_volume_A3_per_A2": 0.09, "repeat's_area_A2": 42.4, "the_boundary's_plane_is": "a glide plane", "disturbed_atoms_per_nm2": 51.9, "net_bonds_missing_per_nm2": 9.4, "shortest_distances_A": {"bicrystal": {"Co–Co": 2.78, "Co–Si": 2.17, "Si–Si": 2.36}, "bulk": {"Co–Co": 3.76, "Co–Si": 2.3, "Si–Si": 2.66}}}, "structure_at_2.36_guests_per_nm2": {"guest's_place_among_the_atoms_between_counted_from_0": 31, "repeat_in_the_plane_A": [[3.7587, 0.0, 0.0], [0.0, 11.276, 0.0]], "lower_crystal": {"fills_the_heights_below_A": 2.927, "vectors_A": [[-3.7587, 0.0, 0.0], [0.0, -11.276, 0.0], [1.8793, 3.1322, 0.8859]], "atoms_A": [["Co", 2.818, 6.283, 4.035], ["Si", 2.818, 5.657, 6.25], ["Si", 2.818, 4.404, 10.679]]}, "atoms_between_A": [["Co", 0.939, 3.158, 3.148], ["Si", 2.818, 1.908, 3.578], ["Si", 0.939, 7.527, 3.598], ["Co", 2.818, 6.276, 4.042], ["Si", 0.939, 5.027, 4.507], ["Si", 2.818, 10.678, 4.48], ["Co", 0.939, 9.417, 4.91], ["Si", 2.818, 8.153, 5.373], ["Si", 0.939, 2.553, 5.37], ["Co", 2.818, 1.307, 5.791], ["Si", 0.939, 0.05, 6.196], ["Si", 2.818, 5.656, 6.265], ["Co", 0.939, 4.404, 6.747], ["Si", 0.939, 8.76, 7.099], ["Si", 2.818, 3.142, 7.182], ["Co", 2.818, 7.528, 7.609], ["Si", 2.818, 0.67, 8.003], ["Si", 0.939, 6.276, 8.089], ["Co", 0.939, 10.677, 8.365], ["Si", 2.818, 9.431, 8.869], ["Si", 0.939, 3.775, 8.947], ["Co", 2.818, 2.49, 9.445], ["Si", 2.818, 6.967, 9.801], ["Si", 0.939, 1.234, 9.844], ["Co", 0.939, 5.676, 10.356], ["Si", 0.939, 10.007, 10.459], ["Si", 2.818, 4.41, 10.514], ["Co", 2.818, 8.836, 11.181], ["Si", 0.939, 7.645, 11.494], ["Si", 2.819, 1.99, 11.73], ["Co", 0.939, 0.555, 11.994], ["Cl", 2.819, 10.525, 12.608], ["Si", 2.819, 4.997, 12.798], ["Co", 0.94, 6.177, 13.126], ["Si", 2.819, 7.459, 13.403], ["Si", 0.94, 1.915, 13.764], ["Co", 2.819, 3.097, 13.944], ["Si", 0.94, 4.339, 14.462], ["Si", 2.819, 10.164, 14.857], ["Co", 0.94, 0.073, 15.123], ["Si", 0.94, 6.859, 15.282], ["Si", 2.819, 1.334, 15.438], ["Co", 2.819, 8.127, 15.641], ["Si", 2.819, 3.777, 16.232], ["Si", 0.94, 9.334, 16.262], ["Co", 0.94, 5.011, 16.658], ["Si", 2.819, 6.28, 17.093], ["Si", 0.94, 0.681, 17.26], ["Co", 2.819, 1.926, 17.62], ["Si", 2.819, 8.748, 17.971], ["Si", 0.94, 3.178, 18.05], ["Co", 0.94, 10.0, 18.446], ["Si", 0.94, 5.649, 18.877], ["Si", 2.819, -0.004, 18.924], ["Co", 2.819, 6.906, 19.32], ["Si", 0.94, 8.143, 19.798], ["Si", 2.819, 2.535, 19.825], ["Co", 0.94, 3.792, 20.255], ["Si", 2.819, 5.041, 20.673], ["Si", 0.94, 10.652, 20.677], ["Co", 2.819, 0.635, 21.124], ["Si", 0.94, 1.893, 21.566], ["Si", 2.819, 7.524, 21.557], ["Co", 0.94, 8.776, 22.009]], "upper_crystal": {"fills_the_heights_above_A": 22.235, "vectors_A": [[3.7587, 0.0, 0.0], [0.0, 11.276, 0.0], [-1.8793, -3.1322, 0.8859]], "atoms_A": [["Co", 2.819, 9.408, 12.268], ["Si", 2.819, 10.034, 14.483], ["Si", 2.819, 11.287, 18.912]]}}, "run_times": ["r²SCAN relaxation between two leads, in our DFT code (112 atoms): 14 s on one H200.", "r²SCAN relaxation of a bicrystal and its third vector, in our DFT code, 4 runs (84 to 252 atoms): 21 to 824 s each on 32 vCPUs (AMD EPYC, Intel Xeon).", "r²SCAN relaxation between two leads, in our DFT code, 2 runs (112 to 336 atoms): 304 to 1,480 s each on 32 vCPUs (Intel Xeon).", "r²SCAN transmission in our DFT code (498 atoms): 638 s on one H100.", "PBEsol transmission in our DFT code (498 atoms): 812 s on one H100.", "LAK transmission in our DFT code (498 atoms): 2,557 s on one H100.", "r²SCAN transmission in our DFT code, 2 runs (166 atoms): 601 to 1,165 s each on 32 vCPUs (AMD EPYC).", "PBEsol transmission in our DFT code, 2 runs (166 atoms): 868 to 1,054 s each on 32 vCPUs (AMD EPYC, AMD EPYC 9755).", "LAK transmission in our DFT code, 2 runs (166 atoms): 1,229 to 2,708 s each on 32 vCPUs (AMD EPYC 9755, Intel Xeon)."]}